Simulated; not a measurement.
{"formula": "Ti2Pd5", "space_group": "C2/c", "property": "Bader charges", "method": {"name": "r²SCAN, with Bader's analysis of the density", "program": "our DFT code", "known_error": "In our tests on over 100 crystals, our DFT code's and VASP's mean charges of an element differed by 0.01 e in the median, and by about 0.3 e at most, in perchlorates, where our DFT code's match a calculation with all the electrons."}, "notes": ["Sites are numbered by element in the order of the structure's list, and are given only where an element's atoms differ by 0.05 e or more.", "A Bader charge is not an oxidation state: in a salt it's usually smaller, and in an alloy it also counts how the atoms share the space.", "Our own script averages the atoms' charges, and gives any maximum of the density on a bond between two like atoms of a non-metal or metalloid to those atoms.", "Electrons between the atoms, as in an electride, count as an atom's unless the density has a maximum there."], "structure": {"cell": {"a": 12.585, "b": 4.69, "c": 7.205, "beta": 95.25}, "sites": [["Ti", "8f", 0.0866, 0.1956, 0.1037], ["Pd", "4e", 0, 0.7079, 0.25], ["Pd", "8f", 0.1279, 0.3098, 0.4574], ["Pd", "8f", 0.2124, 0.1787, 0.82]], "relaxed_in": "r²SCAN", "starting_structure": "a calculated one from the Alexandria database"}, "values": {"mean_charges_e": {"Ti": 1.53, "Pd": -0.61}, "charges_of_unlike_sites_e": {"Pd1": -0.77, "Pd2": -0.69, "Pd3": -0.46}, "mean_basin_volumes_Å3": {"Ti": 9.6, "Pd": 17.3}}, "ground_state": {"method": "r²SCAN", "program": "our DFT code", "energy_above_hull_meV_per_atom": 92, "magnetic_order": "none"}, "run_times": {"this_property": ["Our DFT code, r²SCAN single point with Bader charges (14 atoms, 480 k-points): 27 s on 16 vCPUs (Intel Xeon)."]}}